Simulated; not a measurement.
{"material": "amorphous Ge₂₉Se₆₆S₅", "family": "selector and phase-change alloys", "design": {"base": "Se", "second": "Ge", "second_percent": 29, "third": "S", "third_percent": 5, "fourth": null, "fourth_percent": 0}, "nominal_atomic_percent": {"Ge": 29.0, "S": 5.0, "Se": 66.0}, "method": "One cell of this glass, which learned potentials quenched from the melt and DFT then relaxed. One cell's values scatter about the glass's. The melts were cooled under a load, which was chosen to bring six trial glasses near their measured densities. So fast a quench leaves more disorder than a real glass has, and the composition may really crystallise or unmix. VASP then calculated the cells in r²SCAN+rVV10 at one k-point, without spin. A cell counts as relaxed if no force is over 0.15 eV/Å. A learned potential proposes how the ions follow a strain or a field, and directions in which it slides are pinned. That can leave one cell's modulus a fifth too high. The moduli are Voigt's averages, an upper bound. Neighbours are counted within 0.4 Å of the sum of their covalent radii but not across four-membered rings, and their means are over the atoms. The mean bond length averages each kind of bond's median. The formation energy is from the elements' crystals and molecules, whose runs had their own cutoff and k-meshes, with no correction. The electrons' responses are plain r²SCAN's. The spectrum is of independent electrons on a finer mesh, with the empty bands raised by HSE06's shift. Tauc's line is fitted where α is 100,000 to 400,000 per cm. The index is at 1550 nm, from that spectrum alone. The index leaves out the defects' absorption, below the Tauc gap or under 0.25 eV in r²SCAN. A nearly gapless cell's index can be a fifth from the others'.", "check_against_measurements": {"summary": "Against measurements on chalcogenide films and glasses, this method's mean error, and its root-mean-square error in a change, were: density 3% low and 4% (32 cases, and 1 with no value); Young's modulus 14% low and 20% (32 cases); index 7% high and 11% (18 cases); dielectric constant κ 4% high and 24% (8 cases, and 2 with no value); Tauc gap 22% low and 29% (27 cases). Over amorphous materials of all sorts, they were 1% high and 2% for 50 bond lengths, and 1% high and 13% for 53 coordination numbers. Between like materials the Tauc gap did no better than predicting no change. There were too few cases to judge dielectric constant κ. No formation energy or thermal conductivity was compared.", "properties": {"density": {"bar": "met", "least_change_taken_as_resolved": "10%"}, "Young's modulus": {"bar": "missed, with an error in a change of 20%, against a bar of 13% and 44% for predicting no change", "least_change_taken_as_resolved": "22%"}, "refractive index": {"bar": "missed, with an error in a change of 11%, against a bar of 3.5% and 22% for predicting no change", "least_change_taken_as_resolved": "13%"}, "mean bond length": {"bar": "missed, with an error in a change of 2.7% among films, against a bar of 2% and 22% for predicting no change", "least_change_taken_as_resolved": "4%"}, "mean coordination number": {"bar": "missed, with an error in a change of 13% (15% among films), against a bar of 10% and 69% for predicting no change", "least_change_taken_as_resolved": "17%"}}, "failed": {"Tauc gap, between like materials": "an error in a change of 29%, against a bar of 9% and 24% for predicting no change"}}, "atoms_in_the_cell": {"Ge": 29, "S": 5, "Se": 66}, "density_g_per_cm3": 4.024, "youngs_modulus_gpa": 14.074, "mean_coordination": 2.58, "mean_bond_length_angstrom": 2.368, "formation_energy_ev_per_atom": -0.172, "static_dielectric_constant": 8.419, "refractive_index": 2.442, "tauc_gap_ev": 1.604, "bulk_modulus_gpa": 13.219, "shear_modulus_gpa": 5.321, "electronic_dielectric_constant": 5.878, "hse06_gap_between_levels_at_gamma_ev": 1.428, "failures": [], "structure_from_the_learned_potential": {"cubic_cell_side_angstrom": 14.611, "positions_angstrom": {"Ge": [[11.271, 0.34, 4.939], [1.49, 6.423, 6.558], [9.665, 2.859, 4.323], [1.751, 6.018, 14.564], [11.031, 11.823, 0.417], [9.66, 5.908, 2.893], [13.984, 2.505, 14.005], [10.061, 8.503, 0.175], [7.609, 4.532, 10.551], [4.809, 5.793, 2.213], [9.82, 13.852, 8.411], [0.991, 13.227, 8.358], [7.734, 11.158, 14.423], [8.338, 7.377, 8.461], [1.74, 10.191, 4.957], [4.307, 0.519, 2.665], [12.758, 0.07, 1.428], [7.218, 5.61, 5.234], [9.076, 10.699, 7.356], [3.55, 8.844, 0.678], [13.792, 7.866, 12.398], [0.503, 10.871, 10.911], [6.222, 4.392, 13.246], [0.303, 3.464, 11.075], [1.66, 2.075, 8.258], [5.45, 1.078, 14.493], [3.067, 0.139, 5.518], [14.07, 7.961, 4.867], [7.58, 0.975, 9.644]], "S": [[2.289, 3.279, 10.021], [6.022, 1.771, 1.953], [8.936, 3.824, 2.484], [1.857, 4.437, 5.597], [14.197, 1.522, 12.011]], "Se": [[5.229, 4.637, 4.289], [10.424, 6.244, 0.695], [11.903, 3.399, 0.057], [14.112, 11.46, 8.812], [2.503, 1.621, 3.762], [4.491, 2.802, 13.178], [1.228, 13.267, 5.959], [2.161, 9.22, 11.044], [0.173, 1.273, 1.231], [1.554, 12.865, 11.686], [10.879, 1.334, 0.694], [0.385, 3.11, 6.539], [2.539, 4.984, 1.949], [2.91, 10.568, 6.994], [5.96, 10.81, 12.877], [1.249, 3.958, 13.361], [9.096, 11.764, 5.379], [3.01, 6.991, 8.258], [6.627, 5.497, 0.693], [13.075, 12.894, 14.509], [10.167, 11.692, 9.268], [6.43, 6.456, 7.306], [7.987, 7.322, 3.787], [9.996, 8.456, 7.228], [1.453, 9.743, 1.501], [9.776, 13.014, 2.114], [11.717, 6.72, 12.046], [6.609, 3.049, 9.013], [11.99, 2.577, 4.624], [7.617, 14.276, 7.646], [7.939, 9.107, 0.978], [13.96, 10.321, 4.87], [9.627, 11.718, 13.112], [4.146, 10.941, 14.339], [14.459, 7.401, 0.114], [8.962, 0.604, 4.459], [14.507, 0.644, 8.903], [11.782, 14.041, 7.042], [3.644, 14.28, 0.562], [13.105, 6.691, 3.148], [11.388, 5.852, 4.548], [10.264, 8.547, 12.412], [3.525, 7.183, 13.57], [7.225, 8.94, 9.88], [11.77, 9.729, 1.249], [8.341, 3.533, 12.571], [5.882, 5.917, 11.442], [6.809, 10.419, 8.116], [4.24, 8.647, 7.103], [1.875, 7.718, 4.503], [7.156, 14.527, 13.262], [2.679, 11.167, 2.99], [8.898, 4.183, 6.13], [13.303, 10.199, 12.27], [13.842, 6.957, 7.006], [3.756, 1.213, 7.509], [12.543, 13.504, 3.484], [4.792, 8.154, 2.589], [6.163, 14.369, 11.151], [2.909, 13.02, 9.779], [7.482, 12.909, 1.413], [13.424, 4.89, 10.215], [0.747, 7.293, 10.714], [9.468, 5.668, 9.639], [9.886, 0.892, 10.166], [4.899, 13.658, 4.459]]}}, "structure_relaxed_by_dft": {"cubic_cell_side_angstrom": 14.56, "positions_angstrom": {"Ge": [[11.229, 0.254, 4.923], [1.462, 6.381, 6.579], [9.669, 2.798, 4.254], [1.764, 6.072, 14.52], [11.028, 11.788, 0.349], [9.647, 5.863, 2.852], [14.0, 2.521, 14.003], [10.047, 8.483, 0.149], [7.566, 4.504, 10.474], [4.814, 5.787, 2.198], [9.728, 13.771, 8.39], [0.925, 13.25, 8.375], [7.75, 11.127, 14.272], [8.278, 7.341, 8.421], [1.721, 10.167, 5.011], [4.31, 0.526, 2.705], [12.753, 0.066, 1.431], [7.212, 5.586, 5.175], [8.97, 10.658, 7.32], [3.582, 8.845, 0.73], [13.731, 7.87, 12.324], [0.469, 10.882, 10.904], [6.219, 4.37, 13.203], [0.377, 3.49, 11.074], [1.713, 2.081, 8.29], [5.459, 1.052, 14.463], [3.067, 0.108, 5.555], [14.003, 7.895, 4.82], [7.473, 0.973, 9.552]], "S": [[2.385, 3.255, 10.057], [6.043, 1.748, 1.98], [8.923, 3.779, 2.419], [1.885, 4.433, 5.557], [14.136, 1.562, 11.986]], "Se": [[5.23, 4.6, 4.254], [10.347, 6.206, 0.638], [11.977, 3.458, 0.223], [13.988, 11.494, 8.826], [2.514, 1.622, 3.826], [4.484, 2.787, 13.181], [1.186, 13.238, 5.971], [2.171, 9.284, 11.027], [0.243, 1.245, 1.261], [1.468, 12.882, 11.725], [10.936, 1.361, 0.583], [0.463, 3.075, 6.535], [2.527, 5.023, 1.964], [2.83, 10.502, 7.082], [5.93, 10.71, 12.781], [1.321, 3.965, 13.349], [8.899, 11.724, 5.348], [2.957, 6.929, 8.306], [6.625, 5.537, 0.659], [13.091, 12.864, 14.437], [10.018, 11.614, 9.283], [6.395, 6.417, 7.23], [7.992, 7.304, 3.746], [9.945, 8.436, 7.213], [1.456, 9.7, 1.544], [9.763, 12.938, 2.051], [11.692, 6.668, 11.987], [6.575, 3.075, 8.882], [11.995, 2.476, 4.564], [7.539, 14.181, 7.577], [7.957, 9.153, 0.997], [13.883, 10.257, 4.886], [9.654, 11.697, 12.968], [4.252, 10.952, 14.377], [14.403, 7.427, 0.112], [8.924, 0.562, 4.436], [14.392, 0.745, 8.844], [11.694, 13.832, 7.003], [3.611, 14.256, 0.603], [13.051, 6.664, 3.064], [11.377, 5.757, 4.506], [10.17, 8.452, 12.335], [3.557, 7.213, 13.524], [7.09, 8.863, 9.827], [11.798, 9.695, 1.172], [8.312, 3.469, 12.486], [5.853, 5.894, 11.399], [6.704, 10.334, 8.041], [4.18, 8.577, 7.133], [1.888, 7.709, 4.544], [7.044, 14.38, 13.153], [2.635, 11.17, 3.037], [8.942, 4.188, 6.046], [13.168, 10.174, 12.176], [13.721, 6.834, 6.939], [3.782, 1.13, 7.568], [12.476, 13.364, 3.443], [4.833, 8.137, 2.627], [5.977, 14.434, 11.06], [2.828, 13.066, 9.819], [7.48, 12.911, 1.278], [13.513, 4.93, 10.125], [0.794, 7.322, 10.676], [9.435, 5.652, 9.604], [9.764, 0.854, 10.15], [4.901, 13.589, 4.488]]}}, "run_times": ["melt and quench on a learned NEP in LAMMPS, and an anneal on PET-MAD-S 1.6, 6 runs (100 atoms): 999 to 1,063 s each on 4 vCPUs (AMD EPYC).", "r²SCAN+rVV10 relaxation in VASP, 6 runs (100 atoms): 476 to 1,883 s each on 16 vCPUs (AMD EPYC).", "r²SCAN response to a field in VASP, 4 runs (100 atoms): 1,614 to 2,347 s each on 16 vCPUs (AMD EPYC).", "r²SCAN+rVV10 force constants in VASP, 4 runs (100 atoms): 649 to 1,145 s each on 16 vCPUs (AMD EPYC).", "r²SCAN+rVV10 elastic constants in VASP, 5 runs (100 atoms): 939 to 1,310 s each on 16 vCPUs (AMD EPYC, Intel Xeon).", "HSE06 levels in VASP, 4 runs (100 atoms): 203 to 242 s each on 16 vCPUs (AMD EPYC).", "r²SCAN optical spectrum in VASP, 4 runs (100 atoms): 813 to 1,081 s each on 16 vCPUs (AMD EPYC).", "r²SCAN+rVV10 elastic constants in VASP, with no result: 1,429 s on 16 vCPUs (AMD EPYC)."]}